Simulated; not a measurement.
{"formula": "Sc3GaS", "space_group": "Pnma", "property": "orbital make-up of the electronic states", "method": {"name": "r²SCAN, with Löwdin's projections of the states", "program": "our DFT code", "known_error": "In our tests on 61 crystals, our DFT code and VASP agreed within 0.05 eV on a centre and 1 point on a share nine times in ten, but another choice of orbitals often changes a share by 10 to 60% of itself, and typically moves a centre by 0.1 eV, or by 0.3 for an early metal's d and 0.7 for a metal's p."}, "notes": ["Our DFT code projects the states on free atoms' orbitals, made orthogonal by Löwdin's method, and our own script averages over energy, so counts and shares are approximate.", "A shell's centre is the mean energy of the middle 80% of its filled states, over all its element's atoms, and its marks are the means around their 10% and 90% points. Its count includes its share of the bonds, so a formally empty shell has one too.", "Energies are from the Fermi level, and states are counted down to −17 eV. A shell may have gaps between its marks, so its centre is a mean and needn't be a level. Weight in a distant band can pull a mark far out, and the centre too.", "Densities of states are of both spins, and are converged to about 5%, except beside narrow peaks and in dips. Those at the Fermi level are averaged over about 0.1 eV, so beside a steep edge they take in its tail.", "The rest of the states lies in shells that aren't named, such as most elements' outer s, or in no orbital, as between the atoms. Most metals' empty p shells aren't projected on, so their neighbours' counts and shares take in part of that weight.", "The d shell of Sc is wide enough to take in part of the neighbours' states, so its weight in the filled states and at the Fermi level can be too high."], "caution": "The crystal's structure or ground state is in some doubt; see the notes after the results.", "structure": {"cell": {"a": 8.143, "b": 3.625, "c": 13.462}, "sites": [["Sc", "4c", 0.0306, 0.25, 0.115], ["Sc", "4c", 0.1598, 0.25, 0.5168], ["Sc", "4c", 0.2992, 0.25, 0.7803], ["Ga", "4c", 0.4278, 0.25, 0.1743], ["S", "4c", 0.1635, 0.25, 0.945]], "relaxed_in": "r²SCAN", "starting_structure": "a calculated one from the Alexandria database"}, "values": {"filled_shells": {"Sc 3d": {"electrons_per_atom": 1.9, "centre_eV": -1.98, "lower_mark_eV": -6.5, "upper_mark_eV": -0.3}, "Ga 4s": {"electrons_per_atom": 1.3, "centre_eV": -6.28, "lower_mark_eV": -7.4, "upper_mark_eV": -4.6}, "Ga 4p": {"electrons_per_atom": 2.8, "centre_eV": -1.77, "lower_mark_eV": -3.9, "upper_mark_eV": -0.9}, "S 3p": {"electrons_per_atom": 4.6, "centre_eV": -5.49, "lower_mark_eV": -6.5, "upper_mark_eV": -4.3}}, "states_at_the_fermi_level_per_eV_per_atom": 0.51, "mean_states_per_eV_per_atom_in_ranges_from_the_fermi_level": {"−1.5 to 0 eV": 0.65, "−0.3 to 0 eV": 0.45, "0 to 0.3 eV": 0.88, "0 to 1.5 eV": 0.8}, "shares_at_the_fermi_level_percent": {"Sc 3d": 82, "Ga 4p": 7, "S 3p": 1, "the rest": 9}, "states_at_the_fermi_level_per_eV_per_atom_of_its_element": {"Sc 3d": 0.69, "Ga 4s": 0.007, "Ga 4p": 0.18, "S 3p": 0.026}}, "ground_state": {"method": "r²SCAN", "program": "our DFT code", "energy_above_hull_meV_per_atom": 24, "magnetic_order": "antiferromagnetic", "kind_of_order_is_decided_in_this_method": false}, "notes_on_the_results": {"notes": ["Within 1.5 eV of the Fermi level the density of states, per eV and atom and averaged over about 0.1 eV, is highest (1.07) at +0.25 eV. Within 1.5 eV of the Fermi level it is lowest (0.41) at −0.75 eV.", "The remaining notes are on the crystal's structure and ground state.", "The magnetic order is undecided, since the lowest states are too close to rank with confidence. Only some starts reach its moments, and DFT often gives such a metal moments that the real one lacks, so this one's may not be real."]}, "run_times": {"this_property": ["Our DFT code, r²SCAN single point with density of states, 2 runs (20 atoms, 150 k-points, 720-point k-mesh for the density of states, spin-polarised): 5.2 to 6.1 min each on 16 vCPUs (AMD EPYC)."]}}